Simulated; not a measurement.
{"formula": "Tl(IO3)3", "space_group": "R-3", "property": "electric field gradients and quadrupole couplings", "method": {"name": "r²SCAN+rVV10", "program": "dft", "known_error": "In our tests on 74 crystals, 83 quadrupole couplings of various elements lay typically 10% from the measured ones, and within 25% four times in five, though small ones can be far off."}, "notes": ["The gradients are for atoms at rest. Vzz is the tensor's principal value of largest size. A coupling is the size of eQVzz/h, for the isotope's tabulated quadrupole moment Q (Stone, IAEA, INDC(NDS)-0833, 2021). A site's number counts its element's sites in the structure's order.", "Spin–orbit coupling is left out, which can move the gradients at and beside Tl and I. In our tests it moved some heavy elements' by next to nothing, and Bi's in Bi₂Se₃ by over half.", "We haven't compared a gradient at Tl with measurement, so the known error doesn't cover it.", "The remaining notes are on the crystal's structure and ground state.", "The gap in r²SCAN+rVV10 is typically 20 to 30% too narrow, by our tests."], "structure": {"cell": {"a": 9.829, "c": 14.155}, "sites": [["Tl", "6c", 0, 0, 0.1751], ["I", "18f", 0.0033, 0.2958, 0.5837], ["O", "18f", 0.0379, 0.1914, 0.2779], ["O", "18f", 0.0357, 0.7546, 0.5407], ["O", "18f", 0.0522, 0.2101, 0.9113]], "relaxed_in": "r²SCAN+rVV10", "starting_structure": "a calculated one from the Materials Project"}, "values": {"sites": {"Tl": {"Vzz_1e21_V_per_m2": 2.81, "asymmetry": 0.0}, "I": {"Vzz_1e21_V_per_m2": -56.9, "asymmetry": 0.18, "Vzz_axis": "at 54° to its shortest bond (to O)", "isotope": "127I", "quadrupole_coupling_size_MHz": 946, "highest_NQR_line_MHz": 282}, "O1": {"Vzz_1e21_V_per_m2": 13.7, "asymmetry": 0.3, "isotope": "17O", "quadrupole_coupling_size_MHz": 8.51, "highest_NQR_line_MHz": 2.51}, "O2": {"Vzz_1e21_V_per_m2": 15.0, "asymmetry": 0.26, "isotope": "17O", "quadrupole_coupling_size_MHz": 9.27, "highest_NQR_line_MHz": 2.74}, "O3": {"Vzz_1e21_V_per_m2": 15.2, "asymmetry": 0.48, "isotope": "17O", "quadrupole_coupling_size_MHz": 9.42, "highest_NQR_line_MHz": 2.71}}}, "ground_state": {"method": "r²SCAN+rVV10", "program": "dft", "energy_above_hull_meV_per_atom": 0, "magnetic_order": "none"}, "notes_on_the_results": {"notes": ["By Löwdin's projections, I's p orbital along the axis of Vzz holds 1.17 electrons, and the two across it 0.83 each on average. These counts move charge from anions to cations, so they compare only between sites with like neighbours, and to about 0.03 electron. In our tests such counts followed large changes of a gradient, but not always those of about 10%."]}, "run_times": {"this_property": ["r²SCAN+rVV10 single point with electric field gradients (26 atoms, 108 k-points): 19 s on 16 vCPUs (AMD EPYC).", "r²SCAN+rVV10 single point (26 atoms, 108 k-points): 15 s on 16 vCPUs (AMD EPYC).", "Together these used 9.1 vCPU-minutes."]}}